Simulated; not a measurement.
{"formula": "NaHg3F8", "space_group": "Pm-3m", "property": "relaxed structure and formation energy", "method": {"name": "r²SCAN", "program": "dft", "known_error": "On oxides and halides in our tests, it missed measured formation enthalpies by 0.07 eV per atom and volumes by 1% on average. Its competing phases and elements may have used any of our builds. Put on one zero, their energies agreed within 0.13 meV per atom in nine of ten, but about one magnetic run in fifty ended in another state."}, "notes": ["A learned potential took the relaxation's first steps, and DFT finished it. No distortion of lower symmetry was looked for, except any that an order of spins or orbitals brings, so the crystal may be unstable against one.", "The values with spin–orbit coupling rest on a further run, with no atom moved and the spins started along c. All the others leave it out.", "The hull is built from a list of measured and predicted phases of these elements, in the same method. Most of those were relaxed by a learned potential and then loosely by DFT, which in a few left the potential's cell as it was.", "The states at the Fermi level are averaged over about 0.1 eV.", "The formation energy is relative to bcc Na, solid Hg and F₂ molecules.", "Our list of phases has no other structure of this formula, so none was compared.", "Without a U, r²SCAN can turn an insulating oxide or halide with moments into a metal.", "r²SCAN can give a metal moments that are too large, or that the real one lacks, and can choose the wrong order."], "structure": {"cell": {"a": 5.469}, "sites": [["Na", "1a", 0, 0, 0], ["Hg", "3c", 0, 0.5, 0.5], ["F", "8g", 0.2524, 0.2524, 0.2524]], "relaxed_in": "r²SCAN", "before_relaxation": {"source": "a calculated one from the Alexandria database", "space_group": "Pm-3m", "cell": {"a": 5.577}, "sites": [["Na", "1a", 0, 0, 0], ["Hg", "3c", 0, 0.5, 0.5], ["F", "8g", 0.2525, 0.2525, 0.2525]]}}, "values": {"formation_energy_eV_per_atom": -1.704, "energy_above_hull_meV_per_atom": 56, "cohesive_energy_eV_per_atom": 2.5, "band_gap_eV": 0.0, "states_at_fermi_level_per_eV_per_atom": 1.13, "unenhanced_sommerfeld_coefficient_mJ_per_K2_per_mol_of_atoms": 2.67, "density_g_per_cm3": 7.89, "volume_Å3_per_atom": 13.63, "magnetic_order": "ferromagnetic", "kind_of_order_is_decided_in_this_method": true, "net_moment_μB_per_formula_unit": 1.0, "formation_energy_with_spin_orbit_eV_per_atom": -1.705, "band_gap_with_spin_orbit_eV": 0.0, "states_at_fermi_level_with_spin_orbit_per_eV_per_atom": 1.07, "dimensions_of_bonding": 3, "is_polar": false, "nearest_neighbours_Å": {"Hg–F": 2.36, "Na–F": 2.39}, "neighbours": {"Na": "8 F at 2.39 Å [NaF₈ cube]", "Hg": "8 F at 2.36 Å [HgF₈ cube]", "F": "3 Hg at 2.36 Å and 1 Na at 2.39 Å"}, "shortest_distances_of_other_pairs_Å": {"Na–Hg": 3.87, "Hg–Hg": 3.87}, "lowest_mixture_of_other_formulas": [{"formula": "HgF2", "space_group": "Fm-3m", "share_of_atoms": 0.5, "formation_energy_eV_per_atom": -1.614, "structure_is_from": "the Materials Project"}, {"formula": "NaHgF4", "space_group": "I4/mcm", "share_of_atoms": 0.5, "formation_energy_eV_per_atom": -1.907, "structure_is_by_analogy": true}], "energy_above_that_mixture_meV_per_atom": 56}, "notes_on_the_results": {"notes": ["Through its 8 F, Na shares edges with 12 Hg. Through its 8 F, Hg shares edges with 4 Na and 8 Hg.", "The relaxed crystal is itself among the listed phases, one from Alexandria.", "Its Fermi level lies less than 0.1 eV below a gap of about 2.3 eV, with 1 hole between them for every 12 atoms."]}, "run_times": {"relaxation_and_ground_state": ["The learned potential PET-MAD, first guess at the structure, which DFT may not use (12 atoms): 10 s on 4 vCPUs (Intel Xeon).", "r²SCAN single point, 5 runs (12 atoms): from 11 s (256 k-points, light settings) to 28 s (256 k-points, spin-polarised, light settings) on 4 vCPUs (Intel Xeon), summing to 78 s.", "r²SCAN single point, 3 runs (24 atoms, 128 k-points, spin-polarised, light settings): 7 to 16 s each on 16 vCPUs, summing to 34 s.", "r²SCAN relaxation, 3 runs (12 atoms): from 9 s (9×9×9 k-mesh, 4 steps) to 16 s (256 k-points, spin-polarised, 6 steps) on 16 vCPUs (Intel Xeon), summing to 35 s.", "r²SCAN single point with band energies, 2 runs (12 atoms, 9×9×9 k-mesh, spin-polarised): 10 s (bands at 11 k-points) and 17 s (bands at 68 k-points) on 16 vCPUs (Intel Xeon).", "r²SCAN single point with density of states (12 atoms, 108 k-points, 864-point k-mesh for the density of states, spin-polarised): 24 s on 4 vCPUs (Intel Xeon).", "r²SCAN+SOC single point with density of states (12 atoms, 108 k-points, 864-point k-mesh for the density of states): 21 s on 16 vCPUs (Intel Xeon).", "Together these used 39 vCPU-minutes."]}}